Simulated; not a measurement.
{"formula": "Sr2MnAlS5", "space_group": "P1", "property": "Bader charges", "method": {"name": "r²SCAN, with Bader's analysis of the density", "program": "our DFT code", "known_error": "In our tests on over 100 crystals, our DFT code's and VASP's mean charges of an element differed by 0.01 e in the median, and by about 0.3 e at most, in perchlorates, where our DFT code's match a calculation with all the electrons."}, "notes": ["Sites are numbered by element in the order of the structure's list, and are given only where an element's atoms differ by 0.05 e or more.", "A Bader charge is not an oxidation state: in a salt it's usually smaller, and in an alloy it also counts how the atoms share the space.", "Our own script averages the atoms' charges, and gives any maximum of the density on a bond between two like atoms of a non-metal or metalloid to those atoms.", "The remaining notes are on the crystal's structure and ground state.", "r²SCAN can choose the wrong magnetic order, or give one to a crystal that really has none."], "caution": "The crystal's structure or ground state is in some doubt; see the notes after the results.", "values": {"mean_charges_e": {"Sr": 1.55, "Mn": 1.34, "Al": 2.34, "S": -1.36}, "charges_of_unlike_sites_e": {"S1": -1.53, "S2": -1.19, "S3": -1.19, "S4": -1.46, "S5": -1.22, "S6": -1.53, "S7": -1.22, "S8": -1.46, "S9": -1.37, "S10": -1.37, "S11": -1.53, "S12": -1.2, "S13": -1.2, "S14": -1.46, "S15": -1.22, "S16": -1.53, "S17": -1.22, "S18": -1.46, "S19": -1.37, "S20": -1.37}, "mean_basin_volumes_Å3": {"Sr": 18.5, "Mn": 10.8, "Al": 5.2, "S": 29.7}}, "structure": {"cell": {"a": 7.757, "b": 8.669, "c": 12.789, "alpha": 86.47, "beta": 74.04, "gamma": 77.08}, "sites": [["Sr", "1a", 0, 0, 0], ["Sr", "1a", 0.0532, 0.4961, 0.135], ["Sr", "1a", 0.1859, 0.9649, 0.6352], ["Sr", "1a", 0.3848, 0.4614, 0.4999], ["Sr", "1a", 0.5001, 0.9999, 0.9999], ["Sr", "1a", 0.5531, 0.4966, 0.1352], ["Sr", "1a", 0.6862, 0.9648, 0.6351], ["Sr", "1a", 0.8846, 0.4612, 0.5001], ["Mn", "1a", 0.2762, 0.312, 0.7851], ["Mn", "1a", 0.3168, 0.1492, 0.2851], ["Mn", "1a", 0.7751, 0.312, 0.7868], ["Mn", "1a", 0.816, 0.1492, 0.2867], ["Al", "1a", 0.0778, 0.863, 0.3819], ["Al", "1a", 0.3937, 0.5981, 0.8819], ["Al", "1a", 0.5773, 0.8632, 0.3819], ["Al", "1a", 0.8941, 0.5981, 0.8819], ["S", "1a", 0.0488, 0.7276, 0.5341], ["S", "1a", 0.1019, 0.312, 0.6607], ["S", "1a", 0.1427, 0.1491, 0.1607], ["S", "1a", 0.1882, 0.6154, 0.7791], ["S", "1a", 0.2332, 0.423, 0.3115], ["S", "1a", 0.2973, 0.7334, 0.0341], ["S", "1a", 0.3295, 0.0382, 0.8115], ["S", "1a", 0.3806, 0.8456, 0.2791], ["S", "1a", 0.3962, 0.348, 0.937], ["S", "1a", 0.4546, 0.1133, 0.437], ["S", "1a", 0.5488, 0.7279, 0.5341], ["S", "1a", 0.6022, 0.3115, 0.6599], ["S", "1a", 0.6427, 0.1496, 0.1599], ["S", "1a", 0.6882, 0.6148, 0.7794], ["S", "1a", 0.7333, 0.423, 0.3117], ["S", "1a", 0.7975, 0.7335, 0.0341], ["S", "1a", 0.8294, 0.0381, 0.8117], ["S", "1a", 0.8801, 0.8466, 0.2794], ["S", "1a", 0.8966, 0.3483, 0.9376], ["S", "1a", 0.9556, 0.1129, 0.4375]], "relaxed_in": "r²SCAN", "starting_structure": "a calculated one from the Alexandria database"}, "ground_state": {"method": "r²SCAN", "program": "our DFT code", "energy_above_hull_meV_per_atom": 52, "magnetic_order": "antiferromagnetic"}, "notes_on_the_results": {"notes": ["The remaining notes are on the crystal's structure and ground state.", "The crystal's structure is within 0.1 Å of space group Cc.", "The crystal's relaxation began in space group Cmc2_1 with 18 atoms in the primitive cell, and didn't keep that symmetry.", "Against the structure on which the magnetic orders were first compared, the lowest one's relaxation strains the crystal by up to 1.9% and shifts atoms by up to 0.30 Å.", "Without a U, the gap in r²SCAN of a compound with moments on an open d shell can be several times too narrow."]}, "run_times": {"this_property": ["Our DFT code, r²SCAN single point with Bader charges (72 atoms, 80 k-points, spin-polarised): 22 min on 32 vCPUs (AMD EPYC)."]}}